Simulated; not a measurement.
{"formula": "Sr4Nb2O9", "space_group": "P6_3/m", "property": "pair of antisites", "of": {"defect": "Nb and Sr on each other's sites", "charge": 0}, "method": {"name": "r²SCAN supercell, relaxed in a fixed cell", "program": "dft", "known_error": "It wasn't checked against measurement; in our tests larger cells changed it by up to 0.52 eV, and may change it by more where the two atoms aren't neighbours or leave their sites."}, "notes": ["Two nearby atoms of unlike elements, from among Nb and Sr, were exchanged in a supercell of 90 atoms that repeats every 10.2 Å, and all atoms were relaxed in the fixed cell.", "Only the neutral defect was calculated, though in a crystal with a gap a charged one may cost less.", "An element's sites are numbered in the order in which the structure lists them.", "The remaining notes are on the crystal's structure and ground state.", "In a wide-gap oxide of Ti, V, Nb, Ta, Mo or W, the gap in r²SCAN is typically 0 to 15% below the measured edge of absorption, by our tests."], "values": {"energy_to_exchange_two_nearby_atoms_eV": 3.42}, "structure": {"cell": {"a": 5.883, "c": 15.692}, "sites": [["Sr", "2a", 0, 0, 0.25], ["Sr", "2b", 0, 0, 0], ["Sr", "4f", "1/3", "2/3", 0.1389], ["Nb", "4f", "1/3", "2/3", 0.6542], ["O", "6h", 0.448, 0.0374, 0.25], ["O", "12i", 0.0826, 0.3501, 0.6032]], "relaxed_in": "r²SCAN", "starting_structure": "a calculated one from the Materials Project"}, "ground_state": {"method": "r²SCAN", "program": "dft", "energy_above_hull_meV_per_atom": 0, "magnetic_order": "none"}, "notes_on_the_results": {"notes": ["The cheapest pair is Nb–Sr3 (3.41 Å), whose exchange takes 3.42 eV.", "The mean distance to the atoms that were nearest to each site goes from 1.88 to 2.35 Å with Sr on Nb's site (3 O) and from 2.53 to 2.04 Å with Nb on Sr3's site (6 O, which end at 1.83 to 2.27 Å). The distances that shorten by 0.4 Å or more, to under 3.6 Å, are 1 Nb–O from 2.46 to 1.83 Å, 1 Nb–O from 2.60 to 1.92 Å, 2 Nb–O from 2.46 to 2.04 Å, 1 Nb–O from 2.60 to 2.12 Å, 2 O–Sr from 2.96 to 2.46 Å, 1 Nb–O from 4.30 to 3.52 Å and 11 more, which may include new bonds. In all, 4 O move by 0.7 to 1.0 Å.", "The crystal's gap in r²SCAN is 4.34 eV, and the swap leaves 12.0 electrons in it, about 0.6 eV above the valence band (from 0.3 to 0.8 eV in this cell). Its empty levels lie down to about 0.3 eV under the conduction band.", "A learned potential (PET-OMat) finds the crystal itself ready to distort, which may be its own error, so DFT started from the undistorted crystal. Other minima weren't looked for, and one may be lower. Also relaxed: another Nb–Sr3 (3.41 Å), 0.03 eV higher; Nb–Sr1 (3.71 Å), 0.55 eV higher; another Nb–Sr1 (3.71 Å), 0.57 eV higher; Nb–Sr3 (4.70 Å), 1.11 eV higher; Nb–Sr2 (4.17 Å), 1.23 eV higher; another Nb–Sr2 (4.17 Å), 1.25 eV higher; another Nb–Sr3 (4.70 Å), 1.26 eV higher; Nb–Sr2 (6.40 Å), 1.37 eV higher; another Nb–Sr2 (6.40 Å), 1.40 eV higher.", "The remaining notes are on the crystal's structure and ground state.", "The crystal's relaxation began in space group P-1 with 30 atoms in the primitive cell, and ended within 0.03 Å of the higher symmetry of space group P6_3/m."]}, "run_times": {"this_property": ["The learned potential PET-OMat, relaxations of a supercell with an antisite pair (90 atoms, 10 defect positions): 3.1 min on 16 vCPUs (AMD EPYC).", "r²SCAN relaxation in a fixed cell, 11 runs (90 atoms, 4 k-points): from 48 s (10 steps) to 78 s (14 steps) on 16 vCPUs (AMD EPYC), summing to 12 min.", "r²SCAN single point, 24 runs: from 14 s (30 atoms, 36 k-points) to 53 s (90 atoms, 4 k-points, spin-polarised) on 16 vCPUs (AMD EPYC), summing to 14 min.", "r²SCAN single point (30 atoms, 12 k-points): 13 s on 4 vCPUs (AMD EPYC).", "Together these used 7.5 vCPU-hours.", "Its runs, timed or not, include those on the perfect crystal."]}}